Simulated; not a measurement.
{"series": "A free film of monoclinic (P2₁/c) Hf0.5Zr0.5O2 with (-111) faces, 6 layers of cations thick, at its crystal's own lattice, with both faces ended alike, doped with 1 × (2 N for O and 1 O vacancy) in the cell", "what_changes": "the ending", "about": "These values are gathered from the members' own records, and the series may have further members that aren't given here. A pair of members is compared in the methods that have both. The methods disagree on it if two put it in opposite orders, each by more than any stated margin, and it's otherwise too close to tell if one is within that margin. Signs are counted likewise. A percentage is null where the mean size is within the margin. Agreement between methods doesn't show that they're right.", "quantities": [{"quantity": "the segregation energy from the middle to the top layer, in eV for each atom of the first-named dopant", "methods_and_checks": ["Single points, in VASP unless another code is named, on r²SCAN+rVV10 structures that the learned potential PET-MAD searched, at 0 K with static nuclei. One-shot HSE06 is HSE06's energy and levels on r²SCAN+rVV10's orbitals, without self-consistency. Each member is in the lowest form that was found to keep its phase and its dopants' depth, and their sites in those needn't be alike. r²SCAN+rVV10's segregation energies, against 4 estimated from annealed surfaces (Y in ZrO2 and Al2O3, Ca in MgO and Mg in Al2O3): 143% off on average (our mark is 50%), and 3 are too large in size; 4 of 4 have the right sign. This missed our marks. Their trends across dopants, and the solution energies, are unchecked. A search with twice the effort, from another seed, found a lower form, by over 0.05 eV a cell, in 3 of 35 of the dopants' depths that keep their phase. The largest gain was 1.05 eV a cell, or 70% of their mean solution energy."], "members": [{"member": "bare", "note": "Its record lists doubts. With the dopants in the second layer, the O vacancy has ended at or partly at the top face, so the values there include its own segregation.", "r²SCAN+rVV10": -0.519, "r²SCAN": -0.489, "PBEsol": -0.473, "LDA": -0.507, "one-shot HSE06": -0.465}, {"member": "2 × (H2O taken up) on each face", "r²SCAN+rVV10": -2.077, "r²SCAN": -2.035, "PBEsol": -1.806, "LDA": -1.887, "one-shot HSE06": -1.901}], "agreement": {"margin": 0.03, "all methods": {"on_each_member's_sign": {"agree": 2, "disagree": 0}, "on_each_pair's_order": {"agree": 1, "disagree": 0}}, "r²SCAN against r²SCAN+rVV10": {"on_each_member's_sign": {"agree": 2, "disagree": 0}, "on_each_pair's_order": {"agree": 1, "disagree": 0}, "mean_difference": 0.036, "mean_absolute_difference_as_percent_of_the_mean_size": 2.8, "mean_absolute_difference_in_changes_between_members_as_percent_of_their_mean_size": 0.8}, "PBEsol against r²SCAN+rVV10": {"on_each_member's_sign": {"agree": 2, "disagree": 0}, "on_each_pair's_order": {"agree": 1, "disagree": 0}, "mean_difference": 0.158, "mean_absolute_difference_as_percent_of_the_mean_size": 12.2, "mean_absolute_difference_in_changes_between_members_as_percent_of_their_mean_size": 14.4}, "LDA against r²SCAN+rVV10": {"on_each_member's_sign": {"agree": 2, "disagree": 0}, "on_each_pair's_order": {"agree": 1, "disagree": 0}, "mean_difference": 0.101, "mean_absolute_difference_as_percent_of_the_mean_size": 7.8, "mean_absolute_difference_in_changes_between_members_as_percent_of_their_mean_size": 11.4}, "one-shot HSE06 against r²SCAN+rVV10": {"on_each_member's_sign": {"agree": 2, "disagree": 0}, "on_each_pair's_order": {"agree": 1, "disagree": 0}, "mean_difference": 0.115, "mean_absolute_difference_as_percent_of_the_mean_size": 8.9, "mean_absolute_difference_in_changes_between_members_as_percent_of_their_mean_size": 7.8}}}, {"quantity": "the segregation energy from the middle to the second layer, in eV for each atom of the first-named dopant", "methods_and_checks": ["Single points, in VASP unless another code is named, on r²SCAN+rVV10 structures that the learned potential PET-MAD searched, at 0 K with static nuclei. One-shot HSE06 is HSE06's energy and levels on r²SCAN+rVV10's orbitals, without self-consistency. Each member is in the lowest form that was found to keep its phase and its dopants' depth, and their sites in those needn't be alike. r²SCAN+rVV10's segregation energies, against 4 estimated from annealed surfaces (Y in ZrO2 and Al2O3, Ca in MgO and Mg in Al2O3): 143% off on average (our mark is 50%), and 3 are too large in size; 4 of 4 have the right sign. This missed our marks. Their trends across dopants, and the solution energies, are unchecked. A search with twice the effort, from another seed, found a lower form, by over 0.05 eV a cell, in 3 of 35 of the dopants' depths that keep their phase. The largest gain was 1.05 eV a cell, or 70% of their mean solution energy."], "members": [{"member": "bare", "note": "Its record lists doubts. With the dopants in the second layer, the O vacancy has ended at or partly at the top face, so the values there include its own segregation.", "r²SCAN+rVV10": -0.492, "r²SCAN": -0.434, "PBEsol": -0.436, "LDA": -0.543, "one-shot HSE06": -0.423}, {"member": "2 × (H2O taken up) on each face", "r²SCAN+rVV10": -0.046, "r²SCAN": -0.038, "PBEsol": -0.051, "LDA": -0.063, "one-shot HSE06": -0.026}], "agreement": {"margin": 0.03, "all methods": {"on_each_member's_sign": {"agree": 1, "disagree": 0, "too_close_to_tell": 1}, "on_each_pair's_order": {"agree": 1, "disagree": 0}}, "r²SCAN against r²SCAN+rVV10": {"on_each_member's_sign": {"agree": 2, "disagree": 0}, "on_each_pair's_order": {"agree": 1, "disagree": 0}, "mean_difference": 0.033, "mean_absolute_difference_as_percent_of_the_mean_size": 12.3, "mean_absolute_difference_in_changes_between_members_as_percent_of_their_mean_size": 11.2}, "PBEsol against r²SCAN+rVV10": {"on_each_member's_sign": {"agree": 2, "disagree": 0}, "on_each_pair's_order": {"agree": 1, "disagree": 0}, "mean_difference": 0.0255, "mean_absolute_difference_as_percent_of_the_mean_size": 11.3, "mean_absolute_difference_in_changes_between_members_as_percent_of_their_mean_size": 13.7}, "LDA against r²SCAN+rVV10": {"on_each_member's_sign": {"agree": 2, "disagree": 0}, "on_each_pair's_order": {"agree": 1, "disagree": 0}, "mean_difference": -0.034, "mean_absolute_difference_as_percent_of_the_mean_size": 12.6, "mean_absolute_difference_in_changes_between_members_as_percent_of_their_mean_size": 7.6}, "one-shot HSE06 against r²SCAN+rVV10": {"on_each_member's_sign": {"agree": 1, "disagree": 0, "too_close_to_tell": 1}, "on_each_pair's_order": {"agree": 1, "disagree": 0}, "mean_difference": 0.0445, "mean_absolute_difference_as_percent_of_the_mean_size": 16.5, "mean_absolute_difference_in_changes_between_members_as_percent_of_their_mean_size": 11.0}}}, {"quantity": "the segregation energy from the second to the top layer, in eV for each atom of the first-named dopant", "methods_and_checks": ["Single points, in VASP unless another code is named, on r²SCAN+rVV10 structures that the learned potential PET-MAD searched, at 0 K with static nuclei. One-shot HSE06 is HSE06's energy and levels on r²SCAN+rVV10's orbitals, without self-consistency. Each member is in the lowest form that was found to keep its phase and its dopants' depth, and their sites in those needn't be alike. r²SCAN+rVV10's segregation energies, against 4 estimated from annealed surfaces (Y in ZrO2 and Al2O3, Ca in MgO and Mg in Al2O3): 143% off on average (our mark is 50%), and 3 are too large in size; 4 of 4 have the right sign. This missed our marks. Their trends across dopants, and the solution energies, are unchecked. A search with twice the effort, from another seed, found a lower form, by over 0.05 eV a cell, in 3 of 35 of the dopants' depths that keep their phase. The largest gain was 1.05 eV a cell, or 70% of their mean solution energy."], "members": [{"member": "bare", "note": "Its record lists doubts. With the dopants in the second layer, the O vacancy has ended at or partly at the top face, so the values there include its own segregation.", "r²SCAN+rVV10": -0.027, "r²SCAN": -0.054, "PBEsol": -0.036, "LDA": 0.036, "one-shot HSE06": -0.041}, {"member": "2 × (H2O taken up) on each face", "r²SCAN+rVV10": -2.032, "r²SCAN": -1.997, "PBEsol": -1.755, "LDA": -1.824, "one-shot HSE06": -1.876}], "agreement": {"margin": 0.03, "all methods": {"on_each_member's_sign": {"agree": 1, "disagree": 1}, "on_each_pair's_order": {"agree": 1, "disagree": 0}}, "r²SCAN against r²SCAN+rVV10": {"on_each_member's_sign": {"agree": 1, "disagree": 0, "too_close_to_tell": 1}, "on_each_pair's_order": {"agree": 1, "disagree": 0}, "mean_difference": 0.004, "mean_absolute_difference_as_percent_of_the_mean_size": 3.0, "mean_absolute_difference_in_changes_between_members_as_percent_of_their_mean_size": 3.1}, "PBEsol against r²SCAN+rVV10": {"on_each_member's_sign": {"agree": 1, "disagree": 0, "too_close_to_tell": 1}, "on_each_pair's_order": {"agree": 1, "disagree": 0}, "mean_difference": 0.134, "mean_absolute_difference_as_percent_of_the_mean_size": 13.9, "mean_absolute_difference_in_changes_between_members_as_percent_of_their_mean_size": 14.3}, "LDA against r²SCAN+rVV10": {"on_each_member's_sign": {"agree": 1, "disagree": 0, "too_close_to_tell": 1}, "on_each_pair's_order": {"agree": 1, "disagree": 0}, "mean_difference": 0.135, "mean_absolute_difference_as_percent_of_the_mean_size": 13.2, "mean_absolute_difference_in_changes_between_members_as_percent_of_their_mean_size": 7.2}, "one-shot HSE06 against r²SCAN+rVV10": {"on_each_member's_sign": {"agree": 1, "disagree": 0, "too_close_to_tell": 1}, "on_each_pair's_order": {"agree": 1, "disagree": 0}, "mean_difference": 0.071, "mean_absolute_difference_as_percent_of_the_mean_size": 8.3, "mean_absolute_difference_in_changes_between_members_as_percent_of_their_mean_size": 8.5}}}, {"quantity": "the solution energy in the middle, against free NH3 and H2O at 0 K, in eV for each atom of the first-named dopant", "methods_and_checks": ["Single points, in VASP unless another code is named, on r²SCAN+rVV10 structures that the learned potential PET-MAD searched, at 0 K with static nuclei. One-shot HSE06 is HSE06's energy and levels on r²SCAN+rVV10's orbitals, without self-consistency. Each member is in the lowest form that was found to keep its phase and its dopants' depth, and their sites in those needn't be alike. r²SCAN+rVV10's segregation energies, against 4 estimated from annealed surfaces (Y in ZrO2 and Al2O3, Ca in MgO and Mg in Al2O3): 143% off on average (our mark is 50%), and 3 are too large in size; 4 of 4 have the right sign. This missed our marks. Their trends across dopants, and the solution energies, are unchecked. A search with twice the effort, from another seed, found a lower form, by over 0.05 eV a cell, in 3 of 35 of the dopants' depths that keep their phase. The largest gain was 1.05 eV a cell, or 70% of their mean solution energy."], "members": [{"member": "bare", "note": "Its record lists doubts. With the dopants in the second layer, the O vacancy has ended at or partly at the top face, so the values there include its own segregation.", "r²SCAN+rVV10": 3.319, "r²SCAN": 3.241, "PBEsol": 2.943, "LDA": 3.198, "one-shot HSE06": 2.99}, {"member": "2 × (H2O taken up) on each face", "r²SCAN+rVV10": 3.304, "r²SCAN": 3.231, "PBEsol": 2.923, "LDA": 3.169, "one-shot HSE06": 2.987}], "agreement": {"margin": 0.03, "all methods": {"on_each_member's_sign": {"agree": 2, "disagree": 0}, "on_each_pair's_order": {"agree": 0, "disagree": 0, "too_close_to_tell": 1}}, "r²SCAN against r²SCAN+rVV10": {"on_each_member's_sign": {"agree": 2, "disagree": 0}, "on_each_pair's_order": {"agree": 0, "disagree": 0, "too_close_to_tell": 1}, "mean_difference": -0.0755, "mean_absolute_difference_as_percent_of_the_mean_size": 2.3, "mean_absolute_difference_in_changes_between_members_as_percent_of_their_mean_size": null}, "PBEsol against r²SCAN+rVV10": {"on_each_member's_sign": {"agree": 2, "disagree": 0}, "on_each_pair's_order": {"agree": 0, "disagree": 0, "too_close_to_tell": 1}, "mean_difference": -0.378, "mean_absolute_difference_as_percent_of_the_mean_size": 11.4, "mean_absolute_difference_in_changes_between_members_as_percent_of_their_mean_size": null}, "LDA against r²SCAN+rVV10": {"on_each_member's_sign": {"agree": 2, "disagree": 0}, "on_each_pair's_order": {"agree": 0, "disagree": 0, "too_close_to_tell": 1}, "mean_difference": -0.128, "mean_absolute_difference_as_percent_of_the_mean_size": 3.9, "mean_absolute_difference_in_changes_between_members_as_percent_of_their_mean_size": null}, "one-shot HSE06 against r²SCAN+rVV10": {"on_each_member's_sign": {"agree": 2, "disagree": 0}, "on_each_pair's_order": {"agree": 0, "disagree": 0, "too_close_to_tell": 1}, "mean_difference": -0.323, "mean_absolute_difference_as_percent_of_the_mean_size": 9.8, "mean_absolute_difference_in_changes_between_members_as_percent_of_their_mean_size": null}}}, {"quantity": "the solution energy in the top layer, against free NH3 and H2O at 0 K, in eV for each atom of the first-named dopant", "methods_and_checks": ["Single points, in VASP unless another code is named, on r²SCAN+rVV10 structures that the learned potential PET-MAD searched, at 0 K with static nuclei. One-shot HSE06 is HSE06's energy and levels on r²SCAN+rVV10's orbitals, without self-consistency. Each member is in the lowest form that was found to keep its phase and its dopants' depth, and their sites in those needn't be alike. r²SCAN+rVV10's segregation energies, against 4 estimated from annealed surfaces (Y in ZrO2 and Al2O3, Ca in MgO and Mg in Al2O3): 143% off on average (our mark is 50%), and 3 are too large in size; 4 of 4 have the right sign. This missed our marks. Their trends across dopants, and the solution energies, are unchecked. A search with twice the effort, from another seed, found a lower form, by over 0.05 eV a cell, in 3 of 35 of the dopants' depths that keep their phase. The largest gain was 1.05 eV a cell, or 70% of their mean solution energy."], "members": [{"member": "bare", "note": "Its record lists doubts. With the dopants in the second layer, the O vacancy has ended at or partly at the top face, so the values there include its own segregation.", "r²SCAN+rVV10": 2.8, "r²SCAN": 2.753, "PBEsol": 2.47, "LDA": 2.691, "one-shot HSE06": 2.526}, {"member": "2 × (H2O taken up) on each face", "r²SCAN+rVV10": 1.227, "r²SCAN": 1.196, "PBEsol": 1.117, "LDA": 1.282, "one-shot HSE06": 1.085}], "agreement": {"margin": 0.03, "all methods": {"on_each_member's_sign": {"agree": 2, "disagree": 0}, "on_each_pair's_order": {"agree": 1, "disagree": 0}}, "r²SCAN against r²SCAN+rVV10": {"on_each_member's_sign": {"agree": 2, "disagree": 0}, "on_each_pair's_order": {"agree": 1, "disagree": 0}, "mean_difference": -0.039, "mean_absolute_difference_as_percent_of_the_mean_size": 1.9, "mean_absolute_difference_in_changes_between_members_as_percent_of_their_mean_size": 1.0}, "PBEsol against r²SCAN+rVV10": {"on_each_member's_sign": {"agree": 2, "disagree": 0}, "on_each_pair's_order": {"agree": 1, "disagree": 0}, "mean_difference": -0.22, "mean_absolute_difference_as_percent_of_the_mean_size": 10.9, "mean_absolute_difference_in_changes_between_members_as_percent_of_their_mean_size": 14.0}, "LDA against r²SCAN+rVV10": {"on_each_member's_sign": {"agree": 2, "disagree": 0}, "on_each_pair's_order": {"agree": 1, "disagree": 0}, "mean_difference": -0.027, "mean_absolute_difference_as_percent_of_the_mean_size": 4.1, "mean_absolute_difference_in_changes_between_members_as_percent_of_their_mean_size": 10.4}, "one-shot HSE06 against r²SCAN+rVV10": {"on_each_member's_sign": {"agree": 2, "disagree": 0}, "on_each_pair's_order": {"agree": 1, "disagree": 0}, "mean_difference": -0.208, "mean_absolute_difference_as_percent_of_the_mean_size": 10.3, "mean_absolute_difference_in_changes_between_members_as_percent_of_their_mean_size": 8.4}}}, {"quantity": "the change in the top's vacuum level over the bottom's, with the dopants in the top layer, in eV", "methods_and_checks": [{"for": ["bare"], "about": "Single points, in VASP unless another code is named, on r²SCAN+rVV10 structures that the learned potential PET-MAD searched, at 0 K with static nuclei. One-shot HSE06 is HSE06's energy and levels on r²SCAN+rVV10's orbitals, without self-consistency. Each member is in the lowest form that was found to keep its phase and its dopants' depth, and their sites in those needn't be alike. It hasn't been checked against measurements. A search with twice the effort, from another seed, found a lower form, by over 0.05 eV a cell, in 3 of 35 of the dopants' depths that keep their phase. The largest gain was 1.05 eV a cell, or 70% of their mean solution energy. A doped film often has several nearly tied forms, and which is lowest can change the vacuum's step by 1 eV, or as much as its whole size."}, {"for": ["2 × (H2O taken up) on each face"], "about": "Single points, in VASP unless another code is named, on r²SCAN+rVV10 structures that the learned potential PET-MAD searched, at 0 K with static nuclei. One-shot HSE06 is HSE06's energy and levels on r²SCAN+rVV10's orbitals, without self-consistency. Each member is in the lowest form that was found to keep its phase and its dopants' depth, and their sites in those needn't be alike. It hasn't been checked against measurements. A search with twice the effort, from another seed, found a lower form, by over 0.05 eV a cell, in 3 of 35 of the dopants' depths that keep their phase. The largest gain was 1.05 eV a cell, or 70% of their mean solution energy. With hydrogen on the faces, the levels depend on which of several nearly tied arrangements is lowest. In 33 of our first 94 watered films with several forms, those within 0.1 eV of each other differed by over 0.5 eV in the vacuum's step, and by up to 1.9 eV, or 30% of an ionisation energy. A doped film often has several nearly tied forms, and which is lowest can change the vacuum's step by 1 eV, or as much as its whole size."}], "members": [{"member": "bare", "note": "Its record lists doubts. With the dopants in the second layer, the O vacancy has ended at or partly at the top face, so the values there include its own segregation.", "r²SCAN+rVV10": -0.91, "r²SCAN": -0.92, "PBEsol": -0.84, "LDA": -0.84}, {"member": "2 × (H2O taken up) on each face", "r²SCAN+rVV10": -0.85, "r²SCAN": -0.85, "PBEsol": -0.83, "LDA": -0.85}], "agreement": {"margin": 0.05, "all methods": {"on_each_member's_sign": {"agree": 2, "disagree": 0}, "on_each_pair's_order": {"agree": 0, "disagree": 0, "too_close_to_tell": 1}}, "r²SCAN against r²SCAN+rVV10": {"on_each_member's_sign": {"agree": 2, "disagree": 0}, "on_each_pair's_order": {"agree": 1, "disagree": 0}, "mean_difference": -0.005, "mean_absolute_difference_as_percent_of_the_mean_size": 0.6, "mean_absolute_difference_in_changes_between_members_as_percent_of_their_mean_size": 16.7}, "PBEsol against r²SCAN+rVV10": {"on_each_member's_sign": {"agree": 2, "disagree": 0}, "on_each_pair's_order": {"agree": 0, "disagree": 0, "too_close_to_tell": 1}, "mean_difference": 0.045, "mean_absolute_difference_as_percent_of_the_mean_size": 5.1, "mean_absolute_difference_in_changes_between_members_as_percent_of_their_mean_size": 83.3}, "LDA against r²SCAN+rVV10": {"on_each_member's_sign": {"agree": 2, "disagree": 0}, "on_each_pair's_order": {"agree": 0, "disagree": 0, "too_close_to_tell": 1}, "mean_difference": 0.035, "mean_absolute_difference_as_percent_of_the_mean_size": 4.0, "mean_absolute_difference_in_changes_between_members_as_percent_of_their_mean_size": 116.7}}}]}